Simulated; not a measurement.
{"formula": "Sr2Cu3Au", "space_group": "Fmmm", "property": "optical response and colour of a metal", "method": {"name": "r²SCAN", "program": "dft", "known_error": "In our tests on 21 metals, its reflectance near 633 nm missed the measured one by 4 percentage points in the median, but by 19 to 28 in copper, TiN and AuAl₂, and in an earlier test by 38 in VN."}, "notes": ["The spectrum is that of independent particles, without local fields or spin–orbit coupling. The free electrons' damping isn't calculated, but taken as 0.1 eV. The transitions between bands are smeared by 0.1 eV, and their lifetimes, which would smooth peaks and dips, are left out.", "A reflectance is a flat surface's at normal incidence, and the colour is that of its mirror reflection in daylight. They and ε are means over polarisations. The film is free-standing and has that mean ε, and the sunlight is AM1.5G. The sphere is far smaller than the wavelength, and a value for a range is a mean over photon energy.", "r²SCAN puts the filled d bands of Cu too high, so any transitions from them begin too low, in a true metal by some tenths of an eV.", "The lowest plasmon is taken as the first energy at which ε₁ rises through zero with an ε₂ under 2, or under 5 if that zero is sharp. The strongest peak of energy loss can lie far higher."], "structure": {"cell": {"a": 8.4, "b": 8.711, "c": 15.031}, "sites": [["Sr", "8f", 0.25, 0.25, 0.25], ["Sr", "8g", 0.2486, 0, 0], ["Cu", "8i", 0, 0, 0.3395], ["Cu", "16m", 0, 0.2414, 0.4194], ["Au", "8i", 0, 0, 0.167]], "relaxed_in": "r²SCAN", "starting_structure": "a calculated one from the Alexandria database"}, "values": {"unscreened_plasma_energy_of_free_electrons_eV": 4.61, "least_unscreened_plasma_energy_over_polarisations_eV": 4.0, "polarisation_of_plasmon_and_onset": "along b", "lowest_plasmon_eV": 7.32, "interband_onset_eV": null, "reflectance_percent": {"450 nm": 49, "550 nm": 49, "633 nm": 52, "650 nm": 53}, "permittivity_at_633_nm": {"ε1": -5.0, "ε2": 11}, "interband_ε2": {"0.5 eV": 43, "0.75 eV": 25, "1 eV": 9.6, "1.25 eV": 10, "1.5 eV": 15, "2 eV": 10, "3 eV": 7.6, "5 eV": 3.1}, "plasmonic_quality_−ε1/ε2_at_633_nm": 0.47, "colour_CIELAB": {"L*": 76, "a*": 1, "b*": 0, "C*": 2}, "sunlight_absorbed_by_an_opaque_piece_percent": 40, "daylight_through_a_10_nm_film_percent": 40, "width_of_hyperbolic_range_eV": 0.0, "absorption_of_a_small_sphere_in_water_um2_per_um3": {"400 to 700 nm": 24, "700 to 1350 nm": 11}, "mean_interband_ε2_from_800_to_2500_nm": 19}, "ground_state": {"method": "r²SCAN", "program": "dft", "energy_above_hull_meV_per_atom": 55, "magnetic_order": "none"}, "notes_on_the_results": {"notes": ["The free electrons' plasma energy is 4.61 eV (4.0 along a, 4.9 along b and 4.8 along c). The plasmon is given for light polarised along b, where the crystal conducts best. With the transitions between bands, the lowest plasmon lies at 7.32 eV, where that polarisation's ε₁ rises through zero and ε₂, with the free electrons' part, is 1.4. By axis, the lowest plasmons are: 1.60 eV along a, 7.32 eV along b and 7.33 eV along c.", "Up to 8 eV, the mean ε₂ of the transitions between bands has a local peak of 16 at 1.4 eV. For light polarised along b, the ε₂ of the transitions between bands is already over 1 at 0.3 eV, the lowest energy that is looked at, so no onset is given. A clear window, in which it stays under 1 just above the plasmon, is looked for only where the plasmon lies under 5 eV.", "At 633 nm, by axis, ε is 2.7 + 6.4i along a, −9.0 + 13i along b and −8.8 + 13i along c. Depending on the polarisation, it reflects 29% along a, 64% along b and 64% along c, a contrast of 35 points.", "Between 0.5 and 5 eV, a small sphere of it in water absorbs with its most prominent peak at 4.92 eV, where its cross-section for each volume is 152 μm² per μm³ and ε is −2.5 + 2.2i for the polarisation that absorbs most. The sphere's plasmon needs ε₁ near −3.5 and a small ε₂.", "From 2.65 eV to 5.13 eV, ε₁ is negative for one polarisation and positive for another, and that is the widest of several such stretches. But to count as hyperbolic it has to be larger in size than ε₂ in both, and no such range is 0.05 eV wide. Within that stretch it comes nearest at 4.32 eV, where ε is 1.4 + 4.9i along a, −3.1 + 3.8i along b and −3.1 + 3.8i along c."]}, "run_times": {"this_property": ["r²SCAN single point with independent-particle optics (12 atoms, 200 k-points, 100-point k-mesh for the optics, 196 bands, k·p interpolation between the k-points): 2.5 min on 4 vCPUs (Intel Xeon)."]}}